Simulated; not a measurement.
{"material": "amorphous Hf₈₇Ta₁₃ oxide", "nominal_atomic_percent": {"Hf": 28.38, "O": 67.37, "Ta": 4.24}, "how_its_cells_were_made": "The learned potential PET-MAD-S 1.6 cooled 6 melts of about 98 atoms (starting temperature 4300 to 4500 K) at 94 to 99 K/ps, with its pressure corrected to DFT's, to 45% of their starting temperature, and then to 300 K in a few ps. VASP, in r²SCAN+rVV10 without spin, then relaxed each glass's atoms and volume at 0 K. Springs kept the hot anions from pairing. So fast a quench leaves more disorder than a real glass has, and the composition may really crystallise or unmix.", "cell": "Number 1 of 6. One cell's values scatter about the glass's.", "atoms_in_the_cell": {"Hf": 28, "O": 66, "Ta": 4}, "structure": {"method": "A learned potential's quench, last relaxed in r²SCAN+rVV10 by our DFT code.", "cubic_cell_side_angstrom": 10.822, "positions_angstrom": {"Hf": [[8.41, 4.49, 1.85], [9.19, 9.89, 3.84], [5.01, 5.36, 3.14], [5.96, 9.86, 3.97], [10.72, 2.25, 4.49], [3.13, 2.75, 2.69], [6.59, 7.69, 1.35], [1.44, 5.23, 5.81], [6.69, 9.1, 7.05], [1.91, 9.64, 9.37], [0.14, 10.17, 6.65], [4.0, 10.47, 1.4], [8.32, 1.56, 8.18], [2.28, 10.74, 4.21], [0.28, 2.73, 10.62], [0.8, 5.03, 2.3], [4.9, 0.78, 8.8], [4.56, 5.44, 6.92], [5.65, 2.36, 0.54], [2.91, 7.37, 1.77], [3.44, 8.43, 6.72], [7.39, 4.77, 5.97], [4.86, 2.4, 5.51], [1.91, 2.28, 7.28], [10.11, 7.68, 0.67], [7.62, 1.84, 3.62], [3.36, 4.18, 10.3], [4.18, 7.26, 9.61]], "O": [[0.17, 8.78, 8.09], [4.07, 2.33, 9.93], [8.28, 8.19, 0.61], [6.78, 5.61, 7.84], [5.31, 0.33, 10.73], [9.09, 1.02, 4.79], [2.0, 9.42, 5.74], [1.95, 3.62, 0.96], [9.97, 6.73, 9.64], [6.61, 0.14, 7.87], [5.56, 3.68, 6.97], [9.35, 0.18, 7.29], [5.94, 7.46, 10.39], [7.23, 2.79, 1.79], [10.68, 1.19, 0.94], [9.3, 3.12, 3.28], [7.53, 9.55, 5.36], [3.83, 1.58, 7.19], [1.34, 0.34, 8.16], [3.44, 8.65, 0.17], [2.12, 9.2, 2.38], [2.95, 3.98, 6.48], [3.91, 9.94, 8.43], [10.29, 4.1, 0.97], [0.44, 9.23, 10.75], [0.33, 5.93, 4.22], [2.79, 5.57, 2.9], [8.23, 8.2, 7.86], [2.53, 7.91, 8.49], [5.05, 9.16, 5.74], [3.49, 6.08, 0.29], [3.18, 1.64, 4.57], [9.7, 2.16, 9.39], [10.12, 8.67, 5.25], [10.22, 9.2, 2.17], [7.63, 10.76, 2.92], [8.14, 8.01, 3.46], [4.71, 1.46, 2.08], [4.32, 3.7, 4.08], [6.83, 3.19, 4.85], [3.68, 5.42, 8.71], [5.95, 0.92, 4.65], [4.04, 10.14, 3.54], [5.08, 7.48, 7.64], [5.75, 9.42, 1.9], [6.81, 2.24, 9.48], [1.02, 1.0, 5.77], [8.12, 4.7, 10.56], [4.73, 7.28, 2.71], [8.9, 6.32, 6.17], [1.27, 3.36, 3.49], [6.7, 5.67, 2.01], [1.67, 3.19, 9.11], [3.06, 6.57, 5.95], [5.73, 5.73, 5.14], [0.47, 6.12, 7.18], [9.66, 6.19, 2.24], [0.27, 0.21, 3.51], [2.28, 0.88, 2.3], [1.08, 6.71, 1.22], [5.51, 4.33, 10.15], [2.31, 0.08, 0.09], [8.16, 3.42, 7.45], [4.47, 3.87, 1.49], [8.24, 5.25, 4.09], [0.41, 3.41, 6.11]], "Ta": [[9.32, 6.77, 4.3], [7.06, 4.26, 9.14], [9.88, 7.25, 7.89], [0.79, 10.49, 1.49]]}}, "density": {"method": "The volume that VASP's r²SCAN+rVV10 gave after the learned potential's quench.", "known_error": "It was 4% from the measured density (root mean square) in 45 oxide glasses and dense films.", "g_per_cm3": 8.88}, "thermal_conductivity": {"method": "Calculated by the harmonic theory of Allen and Feldman, in r²SCAN+rVV10 without spin, by our plane-wave PAW DFT code. That relaxed the cell's atoms again at its volume, to 0.003 eV/Å, and found its force constants by perturbation theory, at 500 eV and Γ. They were interpolated to 4×4×4 wavevectors, with the long-ranged forces of the Born charges. A mode's diffusivity sums its couplings to the others by the heat flux, and we gave that sum's delta function a Gaussian's standard deviation of 1.1 meV, which is four spacings of the lower half of the modes. The modes have Bose–Einstein statistics, and the structure is frozen at every temperature. Anharmonicity, the long free paths of sound waves, any electrons' heat and a film's interfaces are left out.", "known_error": "It usually reads low, and it failed its check on films. For about 55 bulk oxide glasses at room temperature, it gave a median 0.8 of the measured value, and 0.65 to 1.1 for eight in ten. About a quarter of those were measured as diffusivities, which we multiplied by our own heat capacities. For 19 oxide and nitride films the median was 0.8 too, but that range was 0.5 to 1.6, and it predicted the changes between one laboratory's films no better than assuming none. In–Zn and In–Ga–Zn oxides read 0.45 to 0.75, and no oxide of Hf or Zr could be checked. Other temperatures are nearly unchecked, and the cold values can be much lower still, as Si₃N₄'s was at 100 K.", "at_300_k_w_per_m_k": 0.747, "along_x_y_and_z_at_300_k_w_per_m_k": [0.776, 0.724, 0.741], "by_temperature_w_per_m_k": {"100 K": 0.369, "150 K": 0.506, "200 K": 0.612, "250 K": 0.69, "300 K": 0.747, "400 K": 0.819, "500 K": 0.86, "600 K": 0.884}}, "dielectric_response": {"method": "Perturbation theory in r²SCAN+rVV10 by our DFT code, on a shifted 2×2×2 mesh, with the ions' part from the harmonic modes at Γ. One soft mode can dominate that part in a cell.", "known_error": "These weren't themselves checked against measurements. In 356 oxide cells both constants were a median 2% above those of a method in VASP, whose static constant erred by about 25% against measured oxides. That one was 1.6 to 1.8 times too high for five of nine films with much La or Zr, and only 0.4 to 0.6 of the four highest measured constants, those of Nb₂O₅, SrTa₂O₆, LaLuO₃ and a bismuth borate.", "electronic_dielectric_constant": 4.23, "static_dielectric_constant": 17.7, "mean_born_charges_e": {"Hf": 5.0, "O": -2.46, "Ta": 5.55}}, "run_times": ["r²SCAN+rVV10 relaxation, perturbation theory with a field and Allen–Feldman sums in our DFT code (98 atoms): 824 s on 16 vCPUs (AMD EPYC)."]}